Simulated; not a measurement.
{"formula": "LiTl2PuBr6", "space_group": "P2_1/c", "property": "magnetic ordering temperature, exchange couplings and magnons", "method": {"name": "r²SCAN+U (U = 1 eV on Pu) fit to collinear orders' energies, with a classical Monte Carlo", "program": "The DFT code and UppASD 6.0.2", "known_error": "Our tests had too few crystals with such spins to give its error."}, "notes": ["These values belong to the calculated collinear order, which may well not be the real one, and another order would have others.", "The couplings are from the energies of collinear orders, with the relaxed crystal held. 13 runs were made, in cells of up to 40 atoms. The k-meshes have 9 to 18 points.", "The Curie–Weiss temperature is much rougher than an ordering temperature, and can have the wrong sign where couplings compete.", "With the same couplings, quantum spins S would have mean-field and Curie–Weiss temperatures (S + 1)/S times as large as these classical ones.", "With a U the couplings and magnons may still be too strong. Classical spins order too low, which can hide that in the temperature.", "The remaining notes are on the crystal's structure and ground state.", "With spin–orbit coupling a gap in r²SCAN+U is usually too narrow, so it needn't be nearer the real one than the gap without.", "r²SCAN+U can choose the wrong magnetic order, or give one to a crystal that really has none."], "caution": "Some of these results are doubtful; see the notes after them.", "values": {"curie_temperature_K": null}, "structure": {"cell": {"a": 7.538, "b": 7.937, "c": 13.147, "beta": 124.36}, "sites": [["Li", "2a", 0, 0, 0], ["Tl", "4e", 0.2226, 0.0761, 0.7465], ["Pu", "2d", 0.5, 0, 0.5], ["Br", "4e", 0.1433, 0.2035, 0.4544], ["Br", "4e", 0.2584, 0.6958, 0.4546], ["Br", "4e", 0.3369, 0.0167, 0.2434]], "relaxed_in": "r²SCAN+U (U = 1 eV on Pu)", "starting_structure": "a calculated one from the Alexandria database"}, "ground_state": {"method": "r²SCAN+U", "program": "dft", "energy_above_hull_meV_per_atom": 28, "magnetic_order": "ferromagnetic", "kind_of_order_is_decided_in_this_method": false}, "notes_on_the_results": {"notes": ["Because of the f moments of Pu, none of the figures below is given as a value.", "They are fitted to E = −Σ J e·e over pairs of unit vectors, so a positive J favours parallel spins. There are 4 couplings, out to 7.9 Å, which take in those of longer bonds. The fit misses the energies by 0.00 meV per spin, where those energies span 0.18 meV per spin. The spins are Pu 5.0 μB, by the orders' net moments. Spin–orbit coupling is left out, and the functional describes the f moments of Pu badly, so what follows may be far from the truth.", "The chief couplings in meV, each with the first atom's number of such neighbours: Pu–Pu +0.01 (2 at 7.54 Å), +0.02 (4 at 7.68 Å), +0.03 (4 at 7.74 Å), 0.00 (2 at 7.94 Å).", "All of one atom's couplings add up to: Pu +0.22 meV.", "In the model this order is stable against every small turn, so no spiral, canting or other order lies lower.", "In a classical Monte Carlo (UppASD) it orders at 0.66 K, against 0.85 K in mean field. The Curie–Weiss temperature is +0.85 K for these classical spins.", "Magnons, by UppASD's linear spin-wave theory without anisotropy: their band is 0.15 meV wide, and the stiffness D of ħω = Dq² is 0.83 meV Å², the geometric mean of three principal values that run from 0.66 to 1.2. That is an exchange stiffness A of 0.01 pJ/m.", "The remaining notes are on the crystal's structure and ground state.", "The ground state's moments on plutonium are the spins alone, without the orbital moments that spin–orbit coupling brings. The real moments on plutonium, and their order, may be quite different, or they may vanish.", "The magnetic order is undecided, since the lowest states are too close to rank with confidence. The spins lie 7.5 Å or more apart and hardly couple, so they would be paramagnetic at all but the lowest temperatures."]}, "run_times": {"this_property": ["r²SCAN+U single point, 12 runs (spin-polarised): from 46 s (20 atoms, 18 k-points) to 3.4 min (40 atoms, 12 k-points) on 16 vCPUs (Intel Xeon), summing to 24 min.", "r²SCAN+U single point (20 atoms, 18 k-points, spin-polarised): 1.9 min on 4 vCPUs (Intel Xeon).", "UppASD, classical Heisenberg Monte Carlo temperature scan with the model's ground state and spin waves (2 spins and 12 couplings per cell, supercells of some thousands of spins): 20 s on 16 vCPUs (AMD EPYC).", "Together these used 6.6 vCPU-hours."]}}